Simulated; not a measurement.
{"formula": "Fr2LiYbBr6", "space_group": "Fm-3m", "property": "band gap", "method": {"name": "HSE06, without phonons or spin–orbit coupling", "program": "dft", "known_error": "We have no test on such magnets, and in our tests on 44 magnetic insulators of 3d metals HSE06 missed the measured gap by 0.7 eV on average."}, "notes": ["Whether the gap is direct is judged in the zone of the magnetic cell, which is twice as large as the crystal's primitive cell and folds its bands.", "Spin–orbit coupling, which is left out, splits a partly filled f shell, and may change this gap markedly.", "The remaining notes are on the crystal's structure and ground state.", "Nearly all the compounds of Fr from which the hull is built are copies of like elements' compounds, so a missing competing phase is likelier than usual.", "r²SCAN binds trivalent Yb too weakly, by about 0.6 eV for each Yb atom beyond its usual error, and divalent YbCl₂ by 0.4, in our tests against measurement. It also puts Yb's filled 4f levels too high, which narrows the gap of a compound of divalent Yb or closes it.", "r²SCAN+rVV10 can choose the wrong magnetic order, or give one to a crystal that really has none."], "caution": "The crystal's structure or ground state is in some doubt; see the notes after the results.", "values": {"band_gap_eV": 2.44, "gap_type": "direct", "least_direct_gap_eV": 2.44, "band_gap_with_spin_orbit_eV": null, "sizes_of_the_largest_moments_within_atomic_spheres_μB": {"Yb": 0.98}}, "structure": {"cell": {"a": 10.967}, "sites": [["Fr", "8c", 0.25, 0.25, 0.25], ["Li", "4a", 0, 0, 0], ["Yb", "4b", 0.5, 0.5, 0.5], ["Br", "24e", 0.2493, 0, 0]], "relaxed_in": "r²SCAN+rVV10", "starting_structure": "a guess, made by putting other elements into another crystal's structure, with its cell estimated from like compounds, by learned potentials and a fit to DFT's volumes"}, "ground_state": {"method": "r²SCAN+rVV10", "program": "dft", "energy_above_hull_meV_per_atom": 0, "band_gap_eV": 0.23, "band_gap_with_spin_orbit_eV": 0.19, "magnetic_order": "antiferromagnetic"}, "notes_on_the_results": {"notes": ["HSE06 was started in more than one way, since it can stay in whichever state of an open shell it begins with.", "The run that is given began from a filling of the orbitals that a search in PBEsol+U had found, with a U on the d or f orbitals in its semilocal first stage alone.", "It ends 70 meV per atom below the state that HSE06 reaches from r²SCAN+rVV10's moments alone, on the same structure.", "HSE06 with spin–orbit coupling isn't set up here for magnets. The change that the coupling makes in r²SCAN+rVV10 would leave a gap of 2.40 eV, but what it does to this partly filled shell there needn't hold in HSE06.", "The remaining notes are on the crystal's structure and ground state.", "One compound that might be among its lowest competing phases, Fr₃YbBr₆ (structure by analogy, space group C2/c, with 40 atoms in its primitive cell), went uncalculated, so the energy above the hull may be too low.", "A distortion to a lower symmetry strains the crystal by up to 0.8%, which is averaged out in the structure that is given."]}, "run_times": {"this_property": ["HSE06 single point with band energies, 5 runs (20 atoms, 16 k-points, spin-polarised): from 6.6 min (bands at 3 k-points) to 16 min (bands at 4 k-points) on 32 vCPUs (Intel Xeon), summing to 60 min.", "PBEsol+U single point (20 atoms, 4 k-points, spin-polarised): 67 s on 4 vCPUs (Intel Xeon).", "PBEsol+U single point, 3 runs (20 atoms, 4 k-points, spin-polarised): 10 s to 2.6 min each on 16 vCPUs (Intel Xeon), summing to 3.2 min.", "PBEsol+U search for the lowest filling of the orbitals (20 atoms, 4 k-points, spin-polarised, light settings): 11 min on 4 vCPUs (Intel Xeon).", "Together these used 34 vCPU-hours."]}}